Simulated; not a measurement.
{"formula": "ZnSe", "crystal": "ZnSe", "space_group": "F-43m", "property": "how much a point defect lowers the lattice thermal conductivity", "of": {"defect": "B on Zn's site", "site": "4a (0, 0, 0)", "charge": 1, "unpaired_electrons": 0, "guest's_distance_from_that_site_in_r²SCAN_Å": 0.0, "masses_amu": {"B": 10.8, "Zn": 65.4}, "1e20_per_cm3_as_percent_of_the_atoms": 0.23}, "series": ["Defects on Zn's site in ZnSe, at a charge of +1, as scatterers of heat", "B on Zn's site in ZnSe, at each charge, as a scatterer of heat", "B on Zn's site in different crystals, at a charge of +1, as a scatterer of heat"], "method": {"programs": "VASP 6.6.1 for the forces, phono3py 4.13 for three-phonon scattering and the Boltzmann equation, FourPhonon 1.3 for four-phonon scattering, and our own scripts for the sum over the three lowest branches, isotope scattering (by Tamura's formula), relaxations, force constants and T-matrix", "steps": ["The defect's spin and starting structure were taken from a separate search of ours in VASP, among several structures. By that search's energies in r²SCAN, set against HSE06's band edges, this is its stable charge for Fermi levels from 0 to 2.4 eV above the valence-band top, in a gap of 2.42 eV.", "It was relaxed in r²SCAN in supercells of 64 and 216 sites, and from r²SCAN's structure in HSE06 and in PBEsol in 64, each at that method's own lattice constants, in a uniform background charge. Since one k-point can distort a defect in the small supercell, r²SCAN relaxed it there with 4 symmetric ones, and the force that one alone then leaves was taken out of the other two methods' relaxations. Its distances and stretching constants are given for the large supercell in r²SCAN, and for the small one in the other two.", "In each of those, force constants were calculated for the guest and its first neighbours, and for any far-moved or spin-bearing atoms and their neighbours, by moves of ±0.02 Å, with symmetry used for equivalent atoms. In r²SCAN's small supercell that was done for the nearest 17 atoms, out to about the second neighbours, and every method takes the outer ones' part from there. HSE06 and PBEsol take the change from the small supercell to the large one from r²SCAN. Further out, to about 11 Å, the change in the force constants comes from the defect's strain and the pure crystal's third-order constants.", "Each phonon's rate of scattering is the T-matrix's, which holds to all orders for one defect in an endless crystal (after Mingo and others, 2010). It's averaged over the defect's orientations, multiplied by the concentration, and added to the phonon's other rates. A rate that is given for a frequency is a weighted mean over the phonons within about 12% of it, each scaled to it as the fourth power (or within about 20% and as the square, for the pure crystal's). So near a sharp resonance it can be far from the rate at that very frequency. Mass and bonds interfere, so their separate parts don't add up to the whole. A resonance here is a frequency at which one scattering channel's phase shift rises through an odd multiple of π/2, where that channel scatters as strongly as it can. It may be sharp or very broad, and is counted only if the shift goes on by at least 0.1π before it falls back. The shifts are found with the crystal's spectrum smoothed over about 0.2% of its highest frequency, so a resonance that needs a sharper feature of that spectrum, such as a flat band's edge, isn't counted. In 200 tests on coarser grids of frequencies and wavevectors, 96% gave the same result within 3%. In the others the lowest resonance moved by up to 60%, or was found on only one grid.", "The pure crystal was relaxed in each method, at 0 K and with no thermal expansion. HSE06's was relaxed in r²SCAN with the hybrid's change in the forces and stress added, as found in a supercell of 64 atoms.", "Its harmonic force constants come from moving each atom by ±0.02 Å, in r²SCAN in a supercell of 216 atoms. HSE06's and PBEsol's are those, plus the method's own difference from r²SCAN in 64 atoms. Each supercell has one k-point, away from Γ, and a cutoff of 420 eV. The dipoles' long-range part has VASP's Born charges in PBEsol, and the electronic permittivity in r²SCAN from our DFT code. It's multiplied by 1.04 in HSE06 and 0.86 in PBEsol, as fitted to their distant force constants.", "Its third- and fourth-order constants were fitted to the forces in small, randomly shaken supercells, in r²SCAN and in PBEsol. HSE06 has no fit of its own. It takes r²SCAN's, with the third order multiplied by 0.97, the ratio of the two methods' cubic forces in one shaken supercell.", "The conductivity is the lattice's alone, with three-phonon, four-phonon and natural isotope scattering, and is a mean over directions unless one is named. Relaxation times were summed over a mesh of 29,791 wavevectors, except in the three lowest branches, which our own script summed over 6,000 distinct ones that crowd towards Γ. There the three- and four-phonon rates are interpolated, with the three-phonon ones near Γ calculated on meshes two and four times as fine. For longer waves than were calculated, both are taken to fall as the square of the frequency. What the full solution of the Boltzmann equation adds to the relaxation times' result was taken from a mesh of 9,261 wavevectors, and the tunnelling between branches was added."], "known_error": "This method missed our pass mark against measurements at 300 K. For 11 impurities that give few free carriers, r²SCAN's added thermal resistivity is typically off by a factor of 1.6, either way, where the mark was 1.5. The worst three are off by 2.5 to 3, and the conductivity itself typically by 22%. Of 21 pairs of their samples that differ clearly, 15 are in the right order. A twelfth impurity gave no result. It's much worse for dopants that give free carriers. For five in Si, 3C-SiC and GaN, the measured added resistivity is typically four times r²SCAN's, and can be far more, probably because the carriers' own scattering is left out. So these values aren't those of a crystal with that many free carriers. The change in the force constants is cut off beyond the nearest atoms, in every method alike. Against r²SCAN's own forces for a frozen sound wave, on ten dopants, that put the bonds' part of the scattering off by about 10% in the middle of the acoustic band, and by a typical factor of 1.5 (2.7 at worst) at the lowest frequencies tested, either way. Against published calculations of 12 defects, r²SCAN's added resistivity is within 40% for nine. For three shallow dopants it's about two to four times smaller than theirs, which we haven't explained."}, "results": {"r²SCAN": {"mean_conductivity_at_300_K_without_free_carriers_W_per_m_K": {"pure": 18.6, "1e17 per cm³": 18.6, "1e18 per cm³": 18.6, "1e19 per cm³": 18.0, "1e20 per cm³": 14.8, "1e21 per cm³": 8.43}, "defects_per_cm3_that_lower_it_by": {"a tenth": 3.6e+19, "half": 7.2e+20}, "with_1e20_defects_per_cm3": {"fall_at_300_K_percent": 20, "added_thermal_resistivity_at_300_K_m_K_per_kW": 14, "conductivity_at_300_K_with_part_of_the_scattering_W_per_m_K": {"the change of mass alone": 16.8, "the change of the bonds alone": 15.3}, "other_conductivities_W_per_m_K": {"at 200 K": {"pure": 30.1, "with_defects": 22.0}, "at 400 K": {"pure": 13.2, "with_defects": 11.1}, "at 600 K": {"pure": 8.05, "with_defects": 7.21}, "with boundaries that limit free paths to 20 nm, at 300 K": {"pure": 4.23, "with_defects": 3.52}, "with boundaries that limit free paths to 100 nm, at 300 K": {"pure": 8.59, "with_defects": 6.64}, "with boundaries that limit free paths to 1000 nm, at 300 K": {"pure": 14.4, "with_defects": 11.0}}, "below_which_half_of_the_heat_is_carried_by_relaxation_times_at_300_K": {"frequency_THz": {"pure": 1.4}, "free_path_nm": {"pure": 110}}, "mean_scattering_rates_of_phonons_at_300_K_per_ns": {"0.5 THz": {"by_the_defects": 0.034, "by_their_mass_alone": 0.012, "by_their_bonds_alone": 0.021, "in_the_pure_crystal": 4.4}, "1 THz": {"by_the_defects": 0.8, "by_their_mass_alone": 0.23, "by_their_bonds_alone": 0.55, "in_the_pure_crystal": 9.2}, "1.5 THz": {"by_the_defects": 7.6, "by_their_mass_alone": 1.6, "by_their_bonds_alone": 6.6, "in_the_pure_crystal": 32}, "2 THz": {"by_the_defects": 31, "by_their_mass_alone": 8.9, "by_their_bonds_alone": 29, "in_the_pure_crystal": 72}}}, "lowest_resonance": {"frequency_THz": 3.1}, "the_guest's_neighbours": [{"to": "4 Se", "distance_Å": 2.13, "stretching_constant_eV_per_Å2": 3.7}], "Zn's_neighbours_in_the_pure_crystal": [{"to": "4 Se", "distance_Å": 2.45, "stretching_constant_eV_per_Å2": 3.9}], "principal_stiffnesses_against_moving_that_atom_alone_eV_per_Å2": {"B": [9.3, 9.3, 9.3], "Zn in the pure crystal": [6.2, 6.2, 6.2]}}, "HSE06": {"mean_conductivity_at_300_K_without_free_carriers_W_per_m_K": {"pure": 17.9, "1e17 per cm³": 17.9, "1e18 per cm³": 17.8, "1e19 per cm³": 17.3, "1e20 per cm³": 14.1, "1e21 per cm³": 7.89}, "defects_per_cm3_that_lower_it_by": {"a tenth": 3.5e+19, "half": 6.7e+20}, "with_1e20_defects_per_cm3": {"fall_at_300_K_percent": 21, "added_thermal_resistivity_at_300_K_m_K_per_kW": 15, "conductivity_at_300_K_with_part_of_the_scattering_W_per_m_K": {"the change of mass alone": 16.0, "the change of the bonds alone": 14.5}, "other_conductivities_W_per_m_K": {"at 200 K": {"pure": 29.0, "with_defects": 20.9}, "at 400 K": {"pure": 12.7, "with_defects": 10.6}, "at 600 K": {"pure": 7.69, "with_defects": 6.87}, "with boundaries that limit free paths to 20 nm, at 300 K": {"pure": 4.2, "with_defects": 3.46}, "with boundaries that limit free paths to 100 nm, at 300 K": {"pure": 8.48, "with_defects": 6.5}, "with boundaries that limit free paths to 1000 nm, at 300 K": {"pure": 14.0, "with_defects": 10.6}}, "below_which_half_of_the_heat_is_carried_by_relaxation_times_at_300_K": {"frequency_THz": {"pure": 1.5}, "free_path_nm": {"pure": 100}}, "mean_scattering_rates_of_phonons_at_300_K_per_ns": {"0.5 THz": {"by_the_defects": 0.037, "by_their_mass_alone": 0.013, "by_their_bonds_alone": 0.023, "in_the_pure_crystal": 4.5}, "1 THz": {"by_the_defects": 0.86, "by_their_mass_alone": 0.24, "by_their_bonds_alone": 0.6, "in_the_pure_crystal": 9.8}, "1.5 THz": {"by_the_defects": 7.8, "by_their_mass_alone": 1.6, "by_their_bonds_alone": 6.8, "in_the_pure_crystal": 32}, "2 THz": {"by_the_defects": 33, "by_their_mass_alone": 9.0, "by_their_bonds_alone": 31, "in_the_pure_crystal": 69}}}, "lowest_resonance": {"frequency_THz": 3.1}, "the_guest's_neighbours": [{"to": "4 Se", "distance_Å": 2.13, "stretching_constant_eV_per_Å2": 4.0}], "Zn's_neighbours_in_the_pure_crystal": [{"to": "4 Se", "distance_Å": 2.47, "stretching_constant_eV_per_Å2": 3.8}], "principal_stiffnesses_against_moving_that_atom_alone_eV_per_Å2": {"B": [10.2, 10.2, 10.2], "Zn in the pure crystal": [6.1, 6.1, 6.1]}}, "PBEsol": {"mean_conductivity_at_300_K_without_free_carriers_W_per_m_K": {"pure": 18.7, "1e17 per cm³": 18.7, "1e18 per cm³": 18.6, "1e19 per cm³": 18.2, "1e20 per cm³": 15.4, "1e21 per cm³": 8.91}, "defects_per_cm3_that_lower_it_by": {"a tenth": 4.5e+19, "half": 8.6e+20}, "with_1e20_defects_per_cm3": {"fall_at_300_K_percent": 18, "added_thermal_resistivity_at_300_K_m_K_per_kW": 12, "conductivity_at_300_K_with_part_of_the_scattering_W_per_m_K": {"the change of mass alone": 17.2, "the change of the bonds alone": 15.8}, "other_conductivities_W_per_m_K": {"at 200 K": {"pure": 30.5, "with_defects": 23.1}, "at 400 K": {"pure": 13.2, "with_defects": 11.4}, "at 600 K": {"pure": 7.96, "with_defects": 7.26}, "with boundaries that limit free paths to 20 nm, at 300 K": {"pure": 3.87, "with_defects": 3.29}, "with boundaries that limit free paths to 100 nm, at 300 K": {"pure": 7.84, "with_defects": 6.28}, "with boundaries that limit free paths to 1000 nm, at 300 K": {"pure": 13.8, "with_defects": 10.9}}, "below_which_half_of_the_heat_is_carried_by_relaxation_times_at_300_K": {"frequency_THz": {"pure": 1.2}, "free_path_nm": {"pure": 190}}, "mean_scattering_rates_of_phonons_at_300_K_per_ns": {"0.5 THz": {"by_the_defects": 0.041, "by_their_mass_alone": 0.013, "by_their_bonds_alone": 0.026, "in_the_pure_crystal": 3.9}, "1 THz": {"by_the_defects": 0.99, "by_their_mass_alone": 0.26, "by_their_bonds_alone": 0.72, "in_the_pure_crystal": 8.0}, "1.5 THz": {"by_the_defects": 10, "by_their_mass_alone": 2.1, "by_their_bonds_alone": 9.2, "in_the_pure_crystal": 42}, "2 THz": {"by_the_defects": 38, "by_their_mass_alone": 13, "by_their_bonds_alone": 37, "in_the_pure_crystal": 100}}}, "lowest_resonance": {"frequency_THz": 3.0}, "the_guest's_neighbours": [{"to": "4 Se", "distance_Å": 2.13, "stretching_constant_eV_per_Å2": 3.9}], "Zn's_neighbours_in_the_pure_crystal": [{"to": "4 Se", "distance_Å": 2.44, "stretching_constant_eV_per_Å2": 4.1}], "principal_stiffnesses_against_moving_that_atom_alone_eV_per_Å2": {"B": [9.6, 9.6, 9.6], "Zn in the pure crystal": [6.3, 6.3, 6.3]}}}, "agreement": "At 300 K, 1e20 of these defects per cm³ lower the mean conductivity by 20% in r²SCAN, 21% in HSE06 and 18% in PBEsol. So the methods roughly agree on the added resistivity, whose largest value is 1.29 times the smallest. Beside that of the Zn that it replaces, the guest's mean stiffness is 51% higher in r²SCAN, 67% higher in HSE06 and 52% higher in PBEsol. In every method the change of the bonds alone scatters more than that of mass. The lowest resonance is at 3.1 THz in r²SCAN, 3.1 THz in HSE06 and 3.0 THz in PBEsol.", "structure": {"host": {"cell_in_Å": {"r²SCAN": {"a": 5.667}, "HSE06": {"a": 5.701}, "PBEsol": {"a": 5.64}}, "sites_in_r²SCAN": [["Zn", "4a", 0.0, 0.0, 0.0], ["Se", "4c", 0.25, 0.25, 0.25]], "starting_structure": "a measured one from the Crystallography Open Database"}, "the_guest's_place_in_r²SCAN_as_fractions_of_the_cell": [0.0, 0.0, 0.0], "nearby_atoms_in_r²SCAN_in_Å_from_the_guest_with_x_along_a_and_y_in_the_plane_of_a_and_b": [["B", 0.0, 0.0, 0.0], ["Se", 1.23, 1.23, 1.23], ["Se", -1.23, -1.23, 1.23], ["Se", -1.23, 1.23, -1.23], ["Se", 1.23, -1.23, -1.23], ["Zn", 2.79, 2.79, -0.04], ["Zn", -2.79, -2.79, -0.04], ["Zn", -2.79, -0.05, -2.79], ["Zn", 0.04, 2.79, -2.79], ["Zn", 2.79, -0.05, 2.79], ["Zn", 0.04, -2.79, 2.79], ["Zn", 2.79, -2.79, 0.04], ["Zn", -0.05, -2.79, -2.79], ["Zn", 2.79, 0.04, -2.79], ["Zn", -2.79, 2.79, 0.04], ["Zn", -2.79, 0.04, 2.79], ["Zn", -0.05, 2.79, 2.79]]}, "notes": {"on all the methods": ["These values are for this defect alone, spread at random, with no clusters or precipitates. The higher concentrations may be far more than the crystal can dissolve.", "A charged defect comes with free carriers or with other defects that balance its charge, and their own scattering is left out, as is any heat that carriers conduct. For a shallow dopant, the free carriers can scatter more than the dopant does.", "The charge's pull on the ions is included only within the supercell. In 16 tests in r²SCAN, carrying it on to 11 Å by Coulomb's law typically raised the added resistivity by about 10% (from −4 to +21%), so it's probably a little low here, unless other charges screen that pull. The rates at the lowest frequencies typically rose by half, and at most nearly threefold, while some others fell. In 56 more tests it moved the lowest resonance by over 10% in about a tenth, and at most by a factor of two.", "Spin–orbit coupling is left out.", "In r²SCAN, the added resistivity at 1e20 per cm³ changes by 1.7% without the finest mesh of wavevectors, by relaxation times, and by 4.6% if the second neighbours' own force constants come from the strain alone.", "The pure crystal's own force constants and scattering rates were calculated once beforehand, in 722 core-hours, which the runs below leave out.", "VASP prints its BRMIX warning once in a charged cell's first, rough run, since that starts from neutral atoms' density. That one is harmless."]}, "run_times": ["r²SCAN relaxation in VASP, 2 runs (64 to 216 atoms): 1,070 to 4,979 s each on 32 vCPUs (AMD EPYC).", "r²SCAN relaxation in VASP (64 atoms): 131 s on 16 vCPUs (Intel Xeon).", "r²SCAN force constants in VASP, 2 runs (64 atoms): 1,215 to 1,817 s each on 16 vCPUs (AMD EPYC).", "the change in the force constants, and the supercell's stability, 8 runs: 2 to 3 s each on 4 vCPUs (AMD EPYC).", "r²SCAN force constants in VASP, 2 runs (216 atoms): 5,913 to 5,915 s each on 32 vCPUs (AMD EPYC, Intel Xeon).", "the T-matrix, and the Boltzmann equation in phono3py, 3 runs: 298 to 654 s each on 16 vCPUs (AMD EPYC, Intel Xeon).", "the scattering's phase shifts, for any resonances, 3 runs: 125 to 134 s each on 16 vCPUs (AMD EPYC, Intel Xeon).", "HSE06 relaxation in VASP (64 atoms): 996 s on 32 vCPUs (Intel Xeon).", "HSE06 force constants in VASP, 2 runs (64 atoms): 1,101 to 1,376 s each on 32 vCPUs (Intel Xeon).", "PBEsol relaxation in VASP (64 atoms): 161 s on 16 vCPUs (AMD EPYC).", "PBEsol force constants in VASP (64 atoms): 480 s on 16 vCPUs (Intel Xeon)."]}